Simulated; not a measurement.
{"material": "amorphous Hf₆₄Si₂₀Zr₁₆ oxynitride with 12% N", "family": "amorphous high-κ oxides", "design": {"base": "Hf", "second": "Zr", "second_percent": 16, "third": "Si", "third_percent": 20, "fourth": null, "fourth_percent": 0, "nitrogen": 12}, "nominal_atomic_percent": {"Hf": 22.17, "N": 7.84, "O": 57.52, "Si": 6.93, "Zr": 5.54}, "method": "One cell of this glass, which learned potentials quenched from the melt and DFT then relaxed. One cell's values scatter about the glass's. Springs kept the hot anions from pairing. So fast a quench leaves more disorder than a real glass has, and the composition may really crystallise or unmix. VASP then calculated the cells in r²SCAN+rVV10 at one k-point, without spin. A cell counts as relaxed if no force is over 0.15 eV/Å. A learned potential proposes how the ions follow a strain or a field, and directions in which it slides are pinned. That can leave one cell's modulus a fifth too high. The moduli are Voigt's averages, an upper bound. Neighbours are counted within 1.32 times the cation's usual distance to its three nearest anions, and their means are over the cations. The mean bond length averages each kind of bond's median. The formation energy is from the elements' crystals and molecules, whose runs had their own cutoff and k-meshes, with no correction. The electrons' responses are plain r²SCAN's. The spectrum is of independent electrons on a finer mesh, with the empty bands raised by HSE06's shift. Tauc's line is fitted where α is 30,000 to 200,000 per cm, and no gap is given where it ends well below the cells' lowest transitions. The index is at 633 nm, from ε∞ in a finite field, with that spectrum's dispersion.", "check_against_measurements": {"summary": "Against measurements on dense films and bulk glasses of oxides and oxynitrides, this method's mean error, and its root-mean-square error in a change, were: density 1% low and 5% (45 cases); Young's modulus 18% low and 21% (29 cases); index 1% high and 3% (34 cases); dielectric constant κ 3% low and 37% (76 cases); Tauc gap 13% low and 23% (31 cases, and 1 with no value). Over amorphous materials of all sorts, they were 1% high and 2% for 50 bond lengths, and 1% high and 13% for 53 coordination numbers. No formation energy or thermal conductivity was compared.", "properties": {"density": {"bar": "met", "least_change_taken_as_resolved": "12%"}, "Young's modulus": {"bar": "missed, with an error in a change of 21% (23% among films), against a bar of 11% and 64% for predicting no change", "least_change_taken_as_resolved": "26%"}, "refractive index": {"bar": "missed, with an error in a change of 4.1% among films, against a bar of 3.5% and 19% for predicting no change", "least_change_taken_as_resolved": "7%"}, "dielectric constant κ": {"bar": "missed, with an error in a change of 37% (45% among films), against a bar of 15% and 90% for predicting no change", "least_change_taken_as_resolved": "57%"}, "Tauc gap": {"bar": "missed, with an error in a change of 23%, against a bar of 9% and 39% for predicting no change", "least_change_taken_as_resolved": "26%"}, "mean bond length": {"bar": "missed, with an error in a change of 2.7% among films, against a bar of 2% and 22% for predicting no change", "least_change_taken_as_resolved": "4%"}, "mean coordination number": {"bar": "missed, with an error in a change of 13% (15% among films), against a bar of 10% and 69% for predicting no change", "least_change_taken_as_resolved": "17%"}}}, "atoms_in_the_cell": {"Hf": 23, "N": 8, "O": 60, "Si": 7, "Zr": 6}, "density_g_per_cm3": 7.545, "youngs_modulus_gpa": 131.837, "mean_coordination": 5.722, "mean_bond_length_angstrom": 2.057, "formation_energy_ev_per_atom": -3.302, "bulk_modulus_gpa": 109.022, "shear_modulus_gpa": 50.767, "failures": [], "structure_from_the_learned_potential": {"cubic_cell_side_angstrom": 10.944, "positions_angstrom": {"Hf": [[2.879, 10.232, 0.768], [8.402, 7.461, 6.208], [3.404, 0.341, 8.437], [10.63, 4.822, 5.42], [8.394, 2.382, 10.78], [7.204, 0.039, 6.548], [8.357, 9.533, 3.631], [5.064, 5.418, 6.832], [10.734, 3.874, 1.851], [0.737, 6.994, 0.261], [8.448, 5.975, 2.624], [3.621, 7.185, 9.202], [0.302, 10.174, 6.288], [4.893, 2.177, 5.647], [10.801, 7.452, 8.231], [7.23, 2.287, 2.932], [5.0, 2.122, 0.54], [0.051, 0.082, 9.545], [5.334, 4.902, 3.411], [2.303, 1.233, 3.322], [5.801, 7.942, 4.553], [9.68, 2.043, 7.333], [2.522, 7.021, 5.634]], "N": [[1.735, 4.441, 1.559], [1.735, 5.379, 4.295], [5.738, 7.402, 9.882], [9.318, 0.371, 6.191], [6.285, 6.642, 2.94], [4.965, 0.281, 6.841], [2.109, 10.308, 2.665], [7.315, 9.288, 5.433]], "O": [[8.894, 2.828, 1.76], [7.625, 2.303, 7.536], [4.575, 9.149, 0.78], [0.069, 9.498, 8.348], [1.921, 3.799, 9.955], [10.87, 5.771, 9.608], [4.222, 3.882, 0.199], [4.163, 8.982, 5.073], [2.749, 6.181, 10.883], [9.987, 4.831, 3.549], [7.613, 6.391, 0.716], [9.694, 2.94, 5.442], [2.509, 10.256, 6.769], [3.78, 5.214, 8.593], [3.764, 0.62, 4.658], [7.397, 4.319, 3.187], [10.342, 9.962, 4.158], [5.362, 2.935, 2.491], [8.468, 0.613, 3.273], [3.976, 9.289, 9.003], [5.591, 4.123, 5.259], [1.274, 8.918, 0.702], [3.783, 7.208, 7.183], [8.628, 7.268, 8.317], [3.284, 2.991, 4.278], [3.237, 4.631, 6.302], [6.457, 6.844, 6.204], [8.671, 7.388, 4.09], [1.176, 3.439, 5.975], [3.407, 1.237, 1.466], [0.495, 2.222, 2.947], [4.751, 0.571, 10.053], [0.414, 0.926, 7.725], [0.966, 6.227, 6.823], [7.53, 9.107, 0.214], [9.746, 10.608, 0.157], [6.536, 9.143, 2.84], [9.971, 8.028, 10.438], [5.199, 3.111, 7.475], [6.523, 2.798, 9.891], [9.367, 1.42, 9.325], [8.649, 4.291, 9.781], [10.529, 3.21, 10.843], [7.134, 10.156, 8.358], [10.793, 3.688, 8.17], [10.206, 8.345, 6.428], [1.994, 0.226, 10.043], [9.516, 8.716, 1.979], [10.138, 5.788, 1.271], [1.436, 8.485, 4.876], [6.905, 1.467, 1.035], [3.787, 5.711, 2.41], [6.582, 1.537, 4.867], [2.892, 2.141, 7.8], [6.656, 4.919, 8.24], [1.412, 7.031, 2.314], [1.032, 0.718, 4.956], [1.593, 7.627, 9.27], [4.374, 6.361, 4.838], [9.143, 5.633, 6.294]], "Si": [[10.298, 4.269, 9.615], [2.756, 4.538, 0.18], [2.374, 4.039, 5.076], [3.855, 10.388, 5.801], [9.18, 9.123, 0.415], [6.556, 3.258, 8.319], [2.207, 5.641, 2.669]], "Zr": [[0.75, 8.932, 2.958], [10.128, 1.264, 4.316], [6.105, 7.813, 1.263], [2.142, 3.918, 8.006], [5.857, 9.607, 9.721], [7.471, 6.296, 9.62]]}}, "structure_relaxed_by_dft": {"cubic_cell_side_angstrom": 10.923, "positions_angstrom": {"Hf": [[2.862, 10.212, 0.757], [8.383, 7.455, 6.199], [3.377, 0.357, 8.433], [10.605, 4.809, 5.413], [8.4, 2.336, 10.787], [7.189, 0.041, 6.528], [8.329, 9.516, 3.609], [5.071, 5.408, 6.836], [10.714, 3.873, 1.856], [0.726, 6.988, 0.25], [8.43, 5.98, 2.631], [3.604, 7.182, 9.186], [0.3, 10.148, 6.273], [4.863, 2.184, 5.667], [10.771, 7.436, 8.209], [7.216, 2.28, 2.954], [5.004, 2.11, 0.553], [0.04, 0.085, 9.517], [5.327, 4.884, 3.416], [2.314, 1.24, 3.313], [5.781, 7.94, 4.555], [9.659, 2.043, 7.309], [2.541, 7.015, 5.621]], "N": [[1.749, 4.425, 1.548], [1.748, 5.382, 4.266], [5.721, 7.376, 9.846], [9.31, 0.368, 6.17], [6.304, 6.625, 2.962], [4.958, 0.27, 6.842], [2.093, 10.294, 2.655], [7.302, 9.26, 5.421]], "O": [[8.902, 2.807, 1.792], [7.621, 2.312, 7.511], [4.53, 9.104, 0.78], [0.061, 9.478, 8.324], [1.898, 3.794, 9.915], [10.831, 5.761, 9.594], [4.218, 3.862, 0.178], [4.122, 8.956, 5.069], [2.74, 6.167, 10.849], [9.971, 4.843, 3.542], [7.589, 6.376, 0.725], [9.687, 2.932, 5.414], [2.496, 10.23, 6.771], [3.769, 5.206, 8.575], [3.747, 0.623, 4.661], [7.381, 4.313, 3.178], [10.309, 9.949, 4.143], [5.35, 2.93, 2.495], [8.444, 0.606, 3.268], [3.946, 9.277, 8.992], [5.602, 4.112, 5.268], [1.246, 8.92, 0.693], [3.803, 7.196, 7.168], [8.619, 7.258, 8.296], [3.305, 3.004, 4.254], [3.253, 4.625, 6.278], [6.441, 6.833, 6.197], [8.682, 7.386, 4.094], [1.187, 3.435, 5.948], [3.41, 1.222, 1.471], [0.52, 2.243, 2.956], [4.735, 0.563, 10.046], [0.426, 0.934, 7.715], [0.991, 6.193, 6.818], [7.488, 9.094, 0.214], [9.693, 10.625, 0.166], [6.498, 9.118, 2.84], [9.936, 8.03, 10.41], [5.19, 3.099, 7.49], [6.534, 2.759, 9.891], [9.343, 1.415, 9.289], [8.627, 4.266, 9.776], [10.51, 3.187, 10.828], [7.129, 10.127, 8.336], [10.763, 3.692, 8.137], [10.201, 8.311, 6.403], [1.976, 0.244, 10.028], [9.471, 8.697, 1.966], [10.119, 5.781, 1.262], [1.427, 8.465, 4.86], [6.901, 1.448, 1.065], [3.812, 5.728, 2.379], [6.553, 1.528, 4.877], [2.896, 2.149, 7.737], [6.651, 4.906, 8.242], [1.43, 7.028, 2.283], [1.037, 0.703, 4.941], [1.578, 7.616, 9.252], [4.377, 6.342, 4.814], [9.126, 5.62, 6.297]], "Si": [[10.277, 4.252, 9.599], [2.748, 4.522, 0.161], [2.382, 4.045, 5.049], [3.842, 10.369, 5.806], [9.138, 9.122, 0.406], [6.556, 3.245, 8.324], [2.228, 5.641, 2.639]], "Zr": [[0.738, 8.911, 2.953], [10.121, 1.253, 4.285], [6.057, 7.777, 1.271], [2.129, 3.932, 7.966], [5.84, 9.584, 9.7], [7.479, 6.28, 9.612]]}}, "run_times": ["melt and quench on the learned potential PET-MAD-S 1.6 (with VASP's single points, to correct its pressure), 6 runs (101 to 104 atoms): 4,909 to 7,482 s each on 4 vCPUs (AMD EPYC).", "r²SCAN+rVV10 relaxation in VASP, 6 runs (101 to 104 atoms): 464 to 1,218 s each on 16 vCPUs (AMD EPYC, Intel Xeon).", "r²SCAN response to a field in VASP, 4 runs (101 atoms): 1,253 to 2,222 s each on 16 vCPUs (AMD EPYC).", "r²SCAN+rVV10 force constants in VASP, 4 runs (101 atoms): 507 to 904 s each on 16 vCPUs (AMD EPYC, Intel Xeon).", "r²SCAN+rVV10 elastic constants in VASP, 6 runs (101 to 104 atoms): 800 to 1,381 s each on 16 vCPUs (AMD EPYC, Intel Xeon).", "HSE06 levels in VASP, 4 runs (101 atoms): 182 to 347 s each on 16 vCPUs (AMD EPYC).", "r²SCAN optical spectrum in VASP, 4 runs (101 atoms): 471 to 1,049 s each on 16 vCPUs (AMD EPYC, Intel Xeon)."]}